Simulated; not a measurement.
{"material": "AlN with Gd on 33.3% of the cation sites, as a (0001) film at -1% biaxial strain", "wanted": "its permittivity, stiffness and piezoelectric constants", "series": ["AlN with 16 X on cation sites, in a cell of 48 formula units, as a film at -1% strain: the element X changes", "AlN with n Gd on cation sites, in a cell of 48 formula units, as a film at -1% strain: the number n changes", "AlN with 16 Gd on cation sites, in a cell of 48 formula units, as a film: the strain changes"], "method": "Plane-wave PAW DFT in our DFT code, at 0 K, in a neutral periodic cell of 48 formula units, Al32Gd16N48, with a smooth cutoff centred at 570 eV (510 in HSE06). Structures were searched with the learned potential PET-MAD, and relaxed on the forces of r²SCAN+rVV10. The cations are in one fixed quasi-random arrangement. The film is a bulk cell with no surfaces, whose plane is held at this strain from the same composition's stress-free wurtzite phase (positive is tensile). Its height is free. The 4f shell of Gd is held in the core. Values in r²SCAN, PBEsol and LDA are each relaxed again in that functional, on its own lattice. Gaps are between the last filled and the first empty level on four k-points that include Γ, after a search for lower electronic states, and HSE06's are on the r²SCAN+rVV10 structures. Optical permittivities and Born charges are by perturbation theory, on k-points that our DFT code refines. The ions' harmonic response, the stiffness and the Berry phases are by finite differences on the k-point (¼, ¼, ¼).", "definitions": "Permittivities are relative and at fixed strain, stiffnesses are at fixed field, and piezoelectric constants are the proper ones. All are those of one domain, with no part from moving walls, hopping defects or a change of phase. Axis 3 is c, from a cation to the anion that it bonds along c, and the tensors are averaged about it. d33f = e33/C33 and e31f = e31 − e33·C13/C33 are a clamped film's, kt² = e33²/(e33² + ε₀·ε33·C33), and the sound speed is the longitudinal one at open circuit. Stiffnesses are the slopes of the stress in the strained state, and C13 is that of σ3. The effective polar frequency is that at which one vibration with all the Born charges' strength would give the ions' part of the permittivity. The shifts are means along axis 3, for a field or a strain along it, and linearity is tested only there. Coordinations are Hoppe's effective ones.", "known_errors": ["Mean errors of r²SCAN+rVV10 against measurements at room temperature, with marks that were set beforehand: undoped wurtzites' stiffness, 5% on 15 values (mark 10%); undoped wurtzites' piezoelectric constants, 17% on 6 values (mark 20%); undoped wurtzites' static permittivity, 8% on 5 values (mark 15%); AlScN's stiffness, 5% on 14 values (mark 10%) and 8% on 6 changes with doping (mark 50%); AlScN's piezoelectric constants e, 10% on 11 values (mark 20%) and 22% on 2 changes with doping (mark 50%); AlScN's piezoelectric constants d, 13% on 7 values (mark 30%); d33 in wurtzite alloys other than AlScN, 57% on 4 values (mark 30%), which misses; their gain in d33, 37% on 6 changes with doping (mark 50%); AlN alloys' coupling, 36% on 7 values (mark 30%) and 65% on 2 changes with doping (mark 50%), which misses; AlN alloys' sound speed, 6% on 5 values (mark 7%) and 20% on 3 changes with doping (mark 50%); AlN alloys' static permittivity, 19% on 8 values (mark 20%); wurtzites' optical permittivity, 12% on 11 values (mark 10%) and 37% on 5 changes with doping (mark 50%), which misses.", "For AlN and its alloys alone, the sizes were off by these amounts: static permittivity −35 to +15% (9 values); constants e −13 to +24% (14 values); constants d −22 to +28% (9 values); coupling −4 to +94% (7 values); stiffness −16 to +14% (19 values); optical permittivity −6 to −3% (3 values).", "Most alloys' measured values are films' or resonators', and laboratories differ by up to about half, so that error may not all be the method's. Strained films, GaN's piezoelectric constants and hosts other than AlN, GaN and ZnO weren't checked against measurements.", "Against denser k-meshes, in three alloys, the semilocal permittivities, stiffnesses and e33 moved by 0.2% at most, and the shears' e by under 2%.", "In 8 polar cells VASP, along our DFT code's patterns of shifts, differed on average by 12.6% in the ions' part of ε33, 1.2% in e33 and 0.3% in C33.", "In 12 nitride alloys, the standard deviation between two or three quasi-random arrangements was 0 to 8% in e33, 1 to 12% in d33f and 0 to 5% in ε33."], "phases": {"wurtzite": {"static_permittivity_33": {"r²SCAN+rVV10": 13.2, "r²SCAN": 13.28, "PBEsol": 13.87, "LDA": 13.59}, "static_permittivity_11": {"r²SCAN+rVV10": 10.82, "r²SCAN": 10.82, "PBEsol": 11.34, "LDA": 11.2}, "optical_permittivity_33": {"r²SCAN+rVV10": 5.48, "r²SCAN": 5.45, "PBEsol": 6.01, "LDA": 5.95}, "optical_permittivity_11": {"r²SCAN+rVV10": 5.44, "r²SCAN": 5.41, "PBEsol": 5.96, "LDA": 5.92}, "e33_C_per_m2": {"r²SCAN+rVV10": 1.58, "r²SCAN": 1.52, "PBEsol": 1.68, "LDA": 1.75}, "e31_C_per_m2": {"r²SCAN+rVV10": -0.83, "r²SCAN": -0.79, "PBEsol": -0.81, "LDA": -0.85}, "e15_C_per_m2": {"r²SCAN+rVV10": -0.56, "r²SCAN": -0.53, "PBEsol": -0.54, "LDA": -0.57}, "d33f_pm_per_V": {"r²SCAN+rVV10": 6.31, "r²SCAN": 6.09, "PBEsol": 7.2, "LDA": 7.18}, "e31f_C_per_m2": {"r²SCAN+rVV10": -1.61, "r²SCAN": -1.53, "PBEsol": -1.68, "LDA": -1.77}, "thickness_coupling_kt2_percent": {"r²SCAN+rVV10": 7.9, "r²SCAN": 7.3, "PBEsol": 9.0, "LDA": 9.5}, "C33_GPa": {"r²SCAN+rVV10": 251, "r²SCAN": 250, "PBEsol": 233, "LDA": 244}, "C11_GPa": {"r²SCAN+rVV10": 248, "r²SCAN": 249, "PBEsol": 237, "LDA": 246}, "C12_GPa": {"r²SCAN+rVV10": 132, "r²SCAN": 129, "PBEsol": 128, "LDA": 135}, "C13_GPa": {"r²SCAN+rVV10": 124, "r²SCAN": 121, "PBEsol": 121, "LDA": 129}, "C44_GPa": {"r²SCAN+rVV10": 60, "r²SCAN": 62, "PBEsol": 58, "LDA": 59}, "sound_speed_along_c_km_per_s": {"r²SCAN+rVV10": 6.99, "r²SCAN": 6.98, "PBEsol": 6.78, "LDA": 6.87}, "gap_eV": {"r²SCAN+rVV10": 3.01, "r²SCAN": 3.03, "PBEsol": 2.52, "LDA": 2.6, "HSE06": 3.72}, "lattice_constants_A": {"r²SCAN+rVV10": [3.316, 5.289], "r²SCAN": [3.322, 5.299], "PBEsol": [3.321, 5.276], "LDA": [3.294, 5.232]}, "what_explains_them_in_r²SCAN+rVV10": {"c_over_a": 1.595, "mean_u": 0.3848, "least_and_most_buckling_of_a_column_A": [0.3, 0.82], "volume_per_cation_site_A3": 25.18, "density_g_per_cm3": 5.566, "by_element": {"Al": {"coordination": 3.9, "bond_A": 1.917, "bader_charge_e": 2.48, "born_charge_11_33_e": [2.63, 2.74], "shift_against_N_pm_per_MV_per_cm": 0.29, "shift_against_N_pm_per_percent_of_strain": 0.67}, "Gd": {"coordination": 4.0, "bond_A": 2.251, "bader_charge_e": 1.85, "born_charge_11_33_e": [3.23, 3.35], "shift_against_N_pm_per_MV_per_cm": 0.47, "shift_against_N_pm_per_percent_of_strain": 2.11}, "N": {"coordination": 3.3, "bond_A": 1.958, "bader_charge_e": -2.27, "born_charge_11_33_e": [-2.83, -2.94]}}, "mean_stress_in_the_plane_GPa": -2.6, "effective_polar_frequency_11_33_per_cm": [530, 459], "ions'_part_of_the_permittivity_33": {"linear": 7.71, "between fields of ±1 MV/cm": 7.69}, "with_the_ions_clamped": {"e33_C_per_m2": -0.65, "C33_GPa": 367}, "ions'_part_of_e33_C_per_m2": {"linear": 2.23, "between strains of ±0.5%": 2.24}}}}, "changes": {"from": "AlN with Gd on 33.3% of the cation sites, as a (0001) film at 0% biaxial strain", "the wurtzite phase's static permittivity along c": {"r²SCAN+rVV10": -0.57, "r²SCAN": -0.6, "PBEsol": -0.62, "LDA": -0.58, "methods_agree_on_the_sign": "yes"}, "the wurtzite phase's e33, in C/m²": {"r²SCAN+rVV10": -0.23, "r²SCAN": -0.23, "PBEsol": -0.25, "LDA": -0.26, "methods_agree_on_the_sign": "yes"}, "the wurtzite phase's d33 with its plane clamped, in pm/V": {"r²SCAN+rVV10": -1.29, "r²SCAN": -1.29, "PBEsol": -1.59, "LDA": -1.54, "methods_agree_on_the_sign": "yes"}, "the wurtzite phase's thickness coupling kt², in %": {"r²SCAN+rVV10": -2.3, "r²SCAN": -2.2, "PBEsol": -2.7, "LDA": -2.7, "methods_agree_on_the_sign": "yes"}, "the wurtzite phase's C33, in GPa": {"r²SCAN+rVV10": 13, "r²SCAN": 12, "PBEsol": 13, "LDA": 14, "methods_agree_on_the_sign": "yes"}}, "r²SCAN+rVV10_structure_of_the_wurtzite_phase": {"cell_A": [[9.949, 0.0, 0.0], [0.0, 11.488, 0.0], [0.0, 0.0, 10.577]], "fractional_positions": {"Al": "0.9992 0.0176 0.9941; 0.1674 0.2412 0.9989; 0.9965 0.1556 0.2438; 0.9926 0.0144 0.5028; 0.1443 0.2577 0.5017; 0.9912 0.1715 0.7482; 0.1581 0.4118 0.7504; 0.9900 0.6767 0.2695; 0.1553 0.9321 0.2645; 0.9852 0.4963 0.5177; 0.9878 0.6696 0.7436; 0.1542 0.9210 0.7519; 0.3313 0.1697 0.2651; 0.5102 0.4049 0.2599; 0.5183 0.2497 0.4852; 0.3353 0.4925 0.0107; 0.5013 0.7430 0.9931; 0.5203 0.9232 0.2628; 0.5225 0.7508 0.5070; 0.5135 0.9065 0.7384; 0.8294 0.2438 0.9849; 0.6769 0.1565 0.2650; 0.6836 0.9954 0.5002; 0.8336 0.2483 0.5078; 0.6763 0.1592 0.7339; 0.8290 0.4115 0.7418; 0.6512 0.4970 0.9918; 0.8445 0.9229 0.2636; 0.6826 0.5023 0.5100; 0.8297 0.7513 0.5110; 0.6746 0.6682 0.7417; 0.8428 0.9242 0.7394", "Gd": "0.1532 0.4063 0.2411; 0.9871 0.4895 0.9775; 0.1380 0.7596 0.0131; 0.1562 0.7606 0.4944; 0.3391 0.9887 0.0118; 0.5111 0.2562 0.0178; 0.3479 0.0059 0.4844; 0.3260 0.1612 0.7373; 0.5113 0.4104 0.7425; 0.3444 0.6760 0.2356; 0.3347 0.4893 0.4883; 0.3364 0.6753 0.7598; 0.6713 0.9992 0.9974; 0.8274 0.4073 0.2560; 0.8149 0.7588 0.9900; 0.6717 0.6693 0.2528", "N": "0.9994 0.0008 0.1844; 0.1649 0.2172 0.1807; 0.9895 0.1718 0.4326; 0.1291 0.4138 0.4503; 0.0008 0.0121 0.6846; 0.1350 0.2597 0.6821; 0.9996 0.1775 0.9337; 0.1871 0.4007 0.9448; 0.9873 0.5326 0.1862; 0.1471 0.7683 0.2375; 0.9708 0.6523 0.4500; 0.1434 0.9470 0.4369; 0.9949 0.4992 0.7069; 0.1397 0.7615 0.7115; 0.9821 0.6661 0.9163; 0.1472 0.9384 0.9301; 0.3424 0.0017 0.2391; 0.5081 0.2380 0.2333; 0.3249 0.2061 0.4454; 0.5400 0.4104 0.4397; 0.3335 0.9662 0.6997; 0.5223 0.2283 0.6634; 0.3274 0.1699 0.9477; 0.4894 0.4319 0.9471; 0.3524 0.4769 0.2000; 0.5163 0.7875 0.1642; 0.3610 0.6821 0.4528; 0.5402 0.9025 0.4380; 0.3111 0.4899 0.6965; 0.5290 0.7534 0.6808; 0.3340 0.6585 0.9863; 0.5078 0.8870 0.9127; 0.6797 0.0013 0.2167; 0.8323 0.2240 0.1718; 0.6805 0.1600 0.4446; 0.8327 0.4106 0.4708; 0.6753 0.9967 0.6847; 0.8329 0.2475 0.6878; 0.6789 0.1713 0.9115; 0.7939 0.4000 0.9259; 0.6463 0.4859 0.1716; 0.8536 0.7701 0.2035; 0.6763 0.6631 0.4623; 0.8448 0.9164 0.4494; 0.6921 0.5131 0.6852; 0.8331 0.7580 0.6945; 0.6401 0.6495 0.9240; 0.8584 0.9368 0.9170"}}, "run_times": ["one phase's search with PET-MAD, and its r²SCAN+rVV10 relaxations in our DFT code (96 atoms): 196 s on 4 vCPUs (AMD EPYC).", "one phase's search with PET-MAD, and its r²SCAN+rVV10 relaxations in our DFT code (96 atoms): 197 s on 8 vCPUs (AMD EPYC).", "one phase's r²SCAN+rVV10 relaxations in our DFT code as a clamped film, with starts and steps from PET-MAD (96 atoms): 140 s on 8 vCPUs (AMD EPYC).", "r²SCAN+rVV10 relaxations and responses to fields and strains, for 1 phase, in our DFT code (96 atoms): 604 s on 16 vCPUs (AMD EPYC).", "the phases relaxed again in r²SCAN, in our DFT code, with steps from PET-MAD (96 atoms): 73 s on 8 vCPUs (AMD EPYC).", "r²SCAN relaxations and responses to fields and strains, for 1 phase, in our DFT code (96 atoms): 566 s on 16 vCPUs (AMD EPYC).", "the phases relaxed again in PBEsol, in our DFT code, with steps from PET-MAD (96 atoms): 68 s on 8 vCPUs (AMD EPYC).", "PBEsol relaxations and responses to fields and strains, for 1 phase, in our DFT code (96 atoms): 414 s on 16 vCPUs (AMD EPYC).", "the phases relaxed again in LDA, in our DFT code, with steps from PET-MAD (96 atoms): 53 s on 8 vCPUs (AMD EPYC).", "LDA relaxations and responses to fields and strains, for 1 phase, in our DFT code (96 atoms): 227 s on 16 vCPUs (AMD EPYC).", "HSE06 single points in our DFT code, with a search for lower electronic states (96 atoms): 12 s on one H200."]}